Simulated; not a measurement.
{"formula": "HfBi4", "space_group": "P4/mcc", "property": "electric field gradients and quadrupole couplings", "method": {"name": "r²SCAN+rVV10", "program": "dft", "known_error": "In our tests on 74 crystals, 83 quadrupole couplings of various elements lay typically 10% from the measured ones, and within 25% four times in five, though small ones can be far off."}, "notes": ["The gradients are for atoms at rest. Vzz is the tensor's principal value of largest size. A coupling is the size of eQVzz/h, for the isotope's tabulated quadrupole moment Q (Stone, IAEA, INDC(NDS)-0833, 2021, and for Bi arXiv:2503.19488). The gradients are calculated with harder PAW data than usual, which can change the gradients at elements other than Bi by about a tenth.", "Spin–orbit coupling is left out, which can move the gradients at and beside Hf and Bi. In our tests it moved some heavy elements' by next to nothing, and Bi's in Bi₂Se₃ by over half."], "caution": "Some of these results are doubtful; see the notes after them.", "values": {"sites": {"Hf": {"Vzz_1e21_V_per_m2": -17.4, "asymmetry": 0.0, "isotope": "177Hf", "quadrupole_coupling_size_MHz": 1422, "highest_NQR_line_MHz": 305}, "Bi": {"Vzz_1e21_V_per_m2": -76.5, "asymmetry": 0.47, "Vzz_axis": "at right angles to c", "isotope": "209Bi", "quadrupole_coupling_size_MHz": 781, "highest_NQR_line_MHz": 128}}}, "structure": {"cell": {"a": 7.185, "c": 5.87}, "sites": [["Hf", "2a", 0, 0, 0.25], ["Bi", "8m", 0.1606, 0.3395, 0]], "relaxed_in": "r²SCAN+rVV10", "starting_structure": "a calculated one, made by putting other elements into a structure from the Materials Project or the Crystallography Open Database and relaxing it with the learned potential PET-OMat"}, "ground_state": {"method": "r²SCAN+rVV10", "program": "dft", "energy_above_hull_meV_per_atom": 118, "magnetic_order": "none"}, "notes_on_the_results": {"notes": ["By Löwdin's projections, Bi's p orbital along the axis of Vzz holds 1.24 electrons, and the two across it 0.95 each on average. These counts move charge from anions to cations, so they compare only between sites with like neighbours, and to about 0.03 electron. In our tests such counts followed large changes of a gradient, but not always those of about 10%.", "At Hf, a coarser mesh of k-points may change the gradient by up to a quarter, or by 0.04 × 10²¹ V/m² where it is small."]}, "run_times": {"this_property": ["r²SCAN+rVV10 single point with electric field gradients, 2 runs (10 atoms, 800 eV cutoff): 49 s (686 k-points) and 58 s (1,280 k-points) on 16 vCPUs (AMD EPYC).", "r²SCAN+rVV10 single point (10 atoms, 300 k-points): 48 s on 4 vCPUs (Intel Xeon).", "Together these used 32 vCPU-minutes."]}}